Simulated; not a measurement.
{"step": "Si–H–Si → Si–Si + H on a nearby anion, in a cell of charge +1", "site": "a vacancy of O", "place": "3.5 Å into the amorphous SiO₂ from interface 1, the Si face, (0001), of 4H-SiC under SiO₂", "stack": "SiO₂ on the polar faces of 4H-SiC", "series": ["the reactions of one O vacancy (at O232, a vacancy of O) in a stack of SiO₂ on the polar faces of 4H-SiC, by the reagent", "the step Si–H–Si → Si–Si + H on a nearby anion, in a cell of charge +1, at the O vacancy of amorphous SiO₂ in a stack of SiO₂ on the polar faces of 4H-SiC, by its depth at interface 1, the Si face, (0001), of 4H-SiC under SiO₂"], "model": "The clean cell has 282 atoms and is 11.1 × 11.1 Å in the plane. It repeats 15 Å of 4H-SiC and 11 Å of amorphous SiO₂, with no vacuum. In the plane the 4H-SiC has r²SCAN's lattice constant (a = 3.078 Å). The film is one small, fully bonded network of about 2.2 g/cm³, which stands in for the glass. Interface 1 has 11 Si–O bonds to the film, with one C adatom on three Si. Interface 2 has eight C–Si and three C–O bonds to the film. The cell is one of 48 networks that were annealed by switching bonds under a model of springs, with eight H atoms on chosen sorts of site. The learned potential PET-MAD relaxed the lowest, and r²SCAN chose among eight for a low energy, a clean gap, a small field in the channel and a usual density. The cell was aged until 47 anneals and pushes with PET-MAD proposed nothing that r²SCAN put 0.01 eV lower. r²SCAN then relaxed its atoms and its period. A real interface has many local structures, and this is only one.", "method": "Plane-wave PAW DFT in our DFT code, with waves that fade out about a cutoff of 510 eV and end at 561, the one k-point (¼, ¼, ¼) and 0.01 eV of Gaussian smearing. A model of springs sketched routes for this step, with its possible partners and the sides from which they meet. A learned potential followed those, and proposed 3 routes. The meta-GGA r²SCAN took a single point at each one's top, and relaxed the ends of each, with all atoms free in a fixed lattice. It ran a climbing-image nudged elastic band of five inner images on 2 of them, and the one with about the lowest top is given, with a preference for the named bonds and for low ends. The screened hybrid HSE06 then relaxed that route's ends and band again. The values in the double range-separated hybrid HISS are single points on HSE06's structures. A charge's periodic images are removed by this study's own solution of Komsa and Pasquarello's model for layered dielectrics. A band edge is the bulk's in the same functional, lined up by the potential in its layer. Every functional's start, top and end were solved with a search for lower electronic states. This is one step at one site of one model, and another mechanism can be lower. The energies have no vibrations, tunnelling or temperature.", "known_errors": "Against 10 measured activation energies of H₂'s reaction with dangling bonds and of the H's loss, with zero-point terms, HSE06 was 0.35 eV off on average (16% of their size). That missed our marks, but beat predicting no change between like cases. The others' mean misses were: HISS 0.36 eV (17%), r²SCAN 0.39 eV (18%). At the Si and Ge of a channel, its barriers counted from H₂ in the gas were on average 0.33 eV too low (21%), and its energies to free an H atom 0.48 eV too high (18%). Some of the measured barriers count from H₂ dissolved in the oxide, which could move that first error by 0.1 eV (6%) either way. Those are all in Si, SiGe, SiC or SiO₂, and no other material's, passivant's or step's energy was checked. In 162 cases drawn at random, a wider search from another seed found a top over 0.1 eV lower in r²SCAN for 11, by up to 1.05 eV (65% of its barrier). In 124 cases, VASP's r²SCAN barrier on the same structures differed by 0.01 eV on average (0.9%).", "notes": ["In r²SCAN another route's end, with the products placed otherwise, lies 0.07 eV under this one's, so the barrier from there is that much higher."], "conventions": "The reaction energy is the end's less the start's. Each is this route's own local minimum, with the reactants or the products side by side, and their lowest form can lie well under it. Atoms keep their numbers in the clean stack, but for added ones and the site's own H, which follow those, and z runs across the layers. Each near atom is given in one periodic image, so a bond may cross the cell's edge. An IAO charge is an atom's charge in our DFT code's intrinsic atomic orbitals. This thin cell's gap is wider than the bulk's, so it can hold a carrier on atoms that it would leave in a thick layer.", "bonds_in_HSE06": {"broken": ["Si199–H283", "Si215–H283"], "formed": ["Si199–Si215", "O278–H283"]}, "barrier_eV": {"HSE06": 2.55, "HISS": 2.82, "r²SCAN": 2.54}, "reverse_barrier_eV": {"HSE06": 1.62, "HISS": 1.74, "r²SCAN": 1.51}, "reaction_energy_eV": {"HSE06": 0.93, "HISS": 1.08, "r²SCAN": 1.02}, "agreement_of_the_functionals": {"spread_of_the_barrier": "0.28 eV, or 11% of HSE06's barrier", "all_give_the_reaction_energy_one_sign": true}, "paths": {"HSE06": {"distance_along_it_angstrom": [0.0, 0.51, 1.09, 1.69, 2.45, 3.05, 3.76], "uncorrected_energy_eV": [0.0, 0.13, 1.02, 2.54, 1.26, 1.06, 0.93], "lengths_angstrom": {"Si199–Si215": [3.08, 3.1, 3.0, 2.8, 2.55, 2.49, 2.49], "Si199–H283": [1.67, 1.63, 1.63, 1.9, 2.39, 2.84, 3.34], "Si215–H283": [1.72, 1.72, 1.7, 1.69, 2.15, 2.26, 2.28], "O278–H283": [2.48, 2.33, 1.89, 1.28, 0.98, 0.97, 0.98]}}, "r²SCAN": {"distance_along_it_angstrom": [0.0, 0.82, 1.63, 2.12, 2.61, 3.21, 3.67], "uncorrected_energy_eV": [0.0, 0.57, 2.53, 1.7, 1.25, 1.08, 1.02], "lengths_angstrom": {"Si199–Si215": [3.07, 3.05, 2.79, 2.64, 2.51, 2.49, 2.49], "Si199–H283": [1.67, 1.62, 1.92, 2.25, 2.58, 3.04, 3.34], "Si215–H283": [1.72, 1.7, 1.7, 1.98, 2.23, 2.28, 2.29], "O278–H283": [2.48, 2.07, 1.28, 0.99, 0.98, 0.98, 0.98]}}}, "hydrogen's_vibrations_in_r²SCAN": {"moving_atoms_with_all_others_held": ["H283"], "harmonic_modes_per_cm": {"start": [892, 1140, 1513], "top": ["1351i", 878, 1710], "end": [524, 1136, 3357]}, "zero_point_energy_to_add_eV": {"barrier": {"H": -0.059, "D": -0.042}, "reverse_barrier": {"H": -0.151, "D": -0.107}, "reaction_energy": {"H": 0.091, "D": 0.065}}}, "rates": {"about": "Estimates as (kT/h) exp(−barrier/kT), with any zero-point term above, and with no entropy or tunnelling. They are for atoms that already lie as at that end, so the supply of a reactant isn't in them. A barrier under 0.15 eV has none, nor has a path with no top between its ends, or an end that is held or that lies over a dip. The isotope ratio is from the harmonic partition functions of the modes above. An error of 0.1 eV is a factor of 18 at 125 °C, and of 6 at 400 °C.", "forward at 125 °C": {"log10_per_second": {"HSE06": -18.6, "HISS": -22.0, "r²SCAN": -18.5}, "spread_in_decades": 3.5, "rate_over_that_with_D_for_every_moving_H": 1.7}, "forward at 400 °C": {"log10_per_second": {"HSE06": -5.5, "HISS": -7.5, "r²SCAN": -5.4}, "spread_in_decades": 2.1, "rate_over_that_with_D_for_every_moving_H": 1.5}, "reverse at 125 °C": {"log10_per_second": {"HSE06": -5.7, "HISS": -7.2, "r²SCAN": -4.3}, "spread_in_decades": 2.9, "rate_over_that_with_D_for_every_moving_H": 4.0}, "reverse at 400 °C": {"log10_per_second": {"HSE06": 2.1, "HISS": 1.3, "r²SCAN": 3.0}, "spread_in_decades": 1.7, "rate_over_that_with_D_for_every_moving_H": 2.4}}, "electrons_in_HSE06": {"gap of 4H-SiC, eV": 3.13, "start": {"iao_charges": {"H283": -0.23, "Si199": 1.75, "Si215": 1.76, "O278": -0.91}, "localised orbitals over the valence edge of 4H-SiC": [{"eV": 3.01, "spin": "both", "filling": 0.0, "largest_shares": {"H283": 0.26, "Si215": 0.19, "Si199": 0.18, "O280": 0.05}}]}, "top": {"iao_charges": {"H283": 0.22, "Si199": 1.49, "Si215": 1.54, "O278": -0.84}, "localised orbitals over the valence edge of 4H-SiC": [{"eV": 3.2, "spin": "both", "filling": 0.0, "largest_shares": {"Si215": 0.32, "H283": 0.16, "Si199": 0.09, "O250": 0.07}}]}, "end": {"iao_charges": {"H283": 0.43, "Si199": 1.46, "Si215": 1.32, "O278": -0.74}}}, "ends_in_HSE06": {"start": [{"atom": "H283", "bonds_angstrom": {"Si199": 1.67, "Si215": 1.724}, "bond_angles_degrees": [130.0]}, {"atom": "Si199", "bonds_angstrom": {"O274": 1.569, "O272": 1.578, "O280": 1.587, "H283": 1.67}, "bond_angles_degrees": [94.6, 106.7, 109.6, 112.0, 115.3, 116.2]}, {"atom": "Si215", "bonds_angstrom": {"O253": 1.566, "O278": 1.578, "O250": 1.587, "H283": 1.724}, "bond_angles_degrees": [97.2, 103.9, 107.8, 112.2, 113.6, 119.5]}, {"atom": "O278", "bonds_angstrom": {"Si215": 1.578, "Si200": 1.641}, "bond_angles_degrees": [142.2]}], "end": [{"atom": "H283", "bonds_angstrom": {"O278": 0.978}}, {"atom": "Si199", "bonds_angstrom": {"O272": 1.604, "O274": 1.604, "O280": 1.623, "Si215": 2.488}, "bond_angles_degrees": [89.8, 102.9, 104.6, 109.3, 109.5, 135.9]}, {"atom": "Si215", "bonds_angstrom": {"O253": 1.604, "O250": 1.62, "O278": 1.81, "Si199": 2.488}, "bond_angles_degrees": [91.8, 96.0, 107.2, 107.7, 107.9, 139.5]}, {"atom": "O278", "bonds_angstrom": {"H283": 0.978, "Si200": 1.734, "Si215": 1.81}, "bond_angles_degrees": [106.2, 114.6, 137.3]}]}, "near_atoms_in_HSE06_angstrom": {"start": {"H283": [-1.17, -0.7, -0.15], "O278": [1.29, -0.46, -0.37], "Si215": [0.22, -1.59, -0.67], "Si199": [-1.52, -0.03, 1.34], "O274": [-0.51, 1.16, 1.54], "Si200": [2.55, -0.1, 0.62], "O230": [-0.58, 1.34, -2.19], "O272": [-1.03, -1.28, 2.16], "O253": [-0.03, -1.82, -2.2], "O250": [0.26, -2.94, 0.15], "O224": [0.2, 3.01, -0.16], "O227": [2.14, -0.81, 2.0], "Si205": [-0.89, 2.64, -1.29], "Si188": [-0.17, 2.76, 1.43], "O244": [2.66, 1.51, 0.71], "O248": [-2.19, 2.29, -0.37], "O280": [-3.06, 0.32, 1.48], "H182": [2.63, 2.17, -1.57], "O190": [3.89, -0.76, 0.08], "O238": [-3.11, -1.24, -2.18], "Si197": [-1.6, -2.65, 2.83], "Si169": [0.09, -1.84, -3.85], "C181": [2.64, 2.13, -2.66], "H191": [4.3, -0.51, -0.77], "Si218": [-0.13, -4.37, 0.89], "Si175": [2.28, 0.61, -3.92], "Si193": [-4.19, 1.44, 1.86], "O239": [-3.16, -2.69, 2.36], "O267": [-4.41, -1.87, 0.03]}, "top, those over 0.1 Å from the start": {"H283": [0.0, 0.0, 0.0], "O278": [1.17, -0.38, -0.35], "Si215": [0.02, -1.58, -0.62], "Si199": [-1.46, -0.06, 1.22], "O280": [-3.02, 0.3, 1.38], "O190": [3.77, -0.82, -0.05], "H191": [4.23, -0.54, -0.85]}, "end, those over 0.1 Å from the start": {"H283": [1.01, 0.39, -1.04], "O278": [1.22, -0.37, -0.45], "Si215": [-0.2, -1.49, -0.55], "Si199": [-1.46, -0.17, 1.14], "O274": [-0.49, 1.07, 1.42], "O272": [-1.07, -1.25, 2.26], "O253": [-0.14, -1.69, -2.14], "O280": [-3.0, 0.29, 1.35], "O190": [3.82, -0.83, -0.02], "Si193": [-4.13, 1.37, 1.81]}}, "other_routes_in_r²SCAN": ["Its top lies 0.14 eV over the given one's."], "run_times": ["r²SCAN relaxation in our DFT code (282 atoms): 48 s on 16 vCPUs (AMD EPYC).", "r²SCAN single point with a search for lower states in our DFT code, 4 runs (282 atoms): 100 to 310 s each on 16 vCPUs (AMD EPYC, Intel Xeon).", "sketches of the reaction's routes from a model of springs: 5 s on 2 vCPUs (AMD EPYC).", "searches for saddles and their ends with a learned potential, and not DFT (282 atoms): 52 s on one shared H100.", "r²SCAN single point in our DFT code, 3 runs (282 atoms): 45 to 52 s each on 16 vCPUs (AMD EPYC, Intel Xeon).", "r²SCAN relaxation of a reaction's end in our DFT code, 6 runs (282 atoms): 57 to 131 s each on 16 vCPUs (AMD EPYC, Intel Xeon).", "r²SCAN elastic band in our DFT code, 2 runs (282 atoms): 538 to 1,433 s each on 16 vCPUs (AMD EPYC, Intel Xeon).", "HSE06 relaxation in our DFT code (282 atoms): 221 s on 16 vCPUs (AMD EPYC).", "HSE06 single point with a search for lower states in our DFT code (282 atoms): 29 s on one H200.", "HSE06 relaxation of a reaction's end in our DFT code, 2 runs (282 atoms): 237 to 290 s each on 16 vCPUs (AMD EPYC, Intel Xeon).", "HSE06 elastic band in our DFT code (282 atoms): 3,588 s on 32 vCPUs (Intel Xeon).", "HSE06 single point with a search for lower states in our DFT code, 3 runs (282 atoms): 645 to 1,049 s each on 32 vCPUs (Intel Xeon).", "HISS single point with a search for lower states in our DFT code, 3 runs (282 atoms): 535 to 793 s each on 32 vCPUs (AMD EPYC, AMD EPYC 9755).", "HISS single point with a search for lower states in our DFT code (282 atoms): 53 s on one H200.", "r²SCAN displacements of hydrogen in our DFT code, 3 runs (282 atoms): 134 to 643 s each on 16 vCPUs (AMD EPYC, Intel Xeon)."]}